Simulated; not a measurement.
{"series": "A molecule breaks one of a surface atom's bonds (the etchant: H₂O; the proton's relay: H₂O; the surface: α-cristobalite SiO₂(101) with 4.9 NH₂ per nm²; the site: 1; the atom's end groups at first: (OH); the kind of bond: one to the solid; the earlier steps' gas: H₂O)", "what_changes": "the number of earlier steps on that atom", "about": "These values are gathered from the members' own records, and the series may have further members that aren't given here. A pair of members is compared in the methods that have both. The methods disagree on it if two put it in opposite orders, each by more than any stated margin, and it's otherwise too close to tell if one is within that margin. Signs are counted likewise. A percentage is null where the mean size is within the margin. Agreement between methods doesn't show that they're right.", "quantities": [{"quantity": "the barrier from the lowest earlier minimum on the surface to the saddle, in eV", "methods_and_checks": [{"for": ["0, (*O)₃Si(OH), bond to *O (a back bond)", "1, (*O)₂Si(OH)₂, bond to *O (a back bond)"], "about": "Plane-wave PAW DFT on slabs in VASP 6.6.1, with no zero-point terms. A learned potential proposed the structures, r²SCAN+rVV10 converged them, and any other method is a single point on those. Where 17 saddles from the same search were set against experiments, mostly for small molecules on silicon and metals, r²SCAN+rVV10's energy from the gas was off by 0.38 eV on average (70% of their mean size), and too low in 16. Against seven measured activation energies of eliminations from silanes, halodisilanes and germanes in the gas, r²SCAN+rVV10 with zero-point terms was off by 0.18 eV on average (8%), and missed our mark on the changes between like reactions (0.28 eV off, or about 100% of their mean size). On those molecules ωB97M-V (7%) and CCSD(T) (5%) met our marks. The highest step of one atom's removal didn't predict the measured activation energies of eight whole etches of Si and SiO₂, and missed our mark. Three of those, all by halogens or their atoms, had a stage for which no path to a stable product was found, and the other five were off by 0.8 eV on average (about 80%). These checks, and any counts of repeated searches, are from calculations in our DFT code, another code. The quickest 26 of 28 steps that were searched afresh in both codes had the same sort of outcome, though in one a search found only a part of the path. Their r²SCAN+rVV10 barriers and other energies differed by a mean 0.018 eV (under 2%), and by at most 0.05 eV but for two reaction energies (0.13 and 0.28 eV), whose searches probably found different products. The other 2 weren't compared. RPBE has no dispersion term, so can put a state that dispersion binds, as it does a large adsorbed molecule, far too high. The methods' agreement is therefore also counted without it. A value “on a cluster” is a hybrid's on the slab, corrected to the named method on a cluster that is cut from it, and so isn't independent of that hybrid's."}, {"for": ["2, (*O)Si(OH)₃, bond to *O (a back bond)"], "about": "Plane-wave PAW DFT on slabs in VASP 6.6.1, with no zero-point terms. A learned potential proposed the structures, r²SCAN+rVV10 converged them, and any other method is a single point on those. Where 17 saddles from the same search were set against experiments, mostly for small molecules on silicon and metals, r²SCAN+rVV10's energy from the gas was off by 0.38 eV on average (70% of their mean size), and too low in 16. Against seven measured activation energies of eliminations from silanes, halodisilanes and germanes in the gas, r²SCAN+rVV10 with zero-point terms was off by 0.18 eV on average (8%), and missed our mark on the changes between like reactions (0.28 eV off, or about 100% of their mean size). On those molecules ωB97M-V (7%) and CCSD(T) (5%) met our marks. The highest step of one atom's removal didn't predict the measured activation energies of eight whole etches of Si and SiO₂, and missed our mark. Three of those, all by halogens or their atoms, had a stage for which no path to a stable product was found, and the other five were off by 0.8 eV on average (about 80%). These checks, and any counts of repeated searches, are from calculations in our DFT code, another code. The quickest 26 of 28 steps that were searched afresh in both codes had the same sort of outcome, though in one a search found only a part of the path. Their r²SCAN+rVV10 barriers and other energies differed by a mean 0.018 eV (under 2%), and by at most 0.05 eV but for two reaction energies (0.13 and 0.28 eV), whose searches probably found different products. The other 2 weren't compared. RPBE has no dispersion term, so can put a state that dispersion binds, as it does a large adsorbed molecule, far too high. The methods' agreement is therefore also counted without it."}], "members": [{"member": "0, (*O)₃Si(OH), bond to *O (a back bond)", "note": "Its own record lists a doubt.", "r²SCAN+rVV10": 1.63, "CCSD(T) on a cluster": 1.94, "HSE06-D3(BJ)": 1.81, "rev-vdW-DF2": 1.58, "RPBE": 2.12, "ωB97M-V on a cluster": 1.84}, {"member": "1, (*O)₂Si(OH)₂, bond to *O (a back bond)", "note": "Its own record lists a doubt.", "r²SCAN+rVV10": 1.01, "CCSD(T) on a cluster": 1.22, "HSE06-D3(BJ)": 1.12, "rev-vdW-DF2": 0.96, "RPBE": 1.34, "ωB97M-V on a cluster": 1.14}, {"member": "2, (*O)Si(OH)₃, bond to *O (a back bond)", "note": "Its own record lists a doubt. A proton is held on the way by the surface's own N, so the surface helps this path as a base or a relay would. ", "r²SCAN+rVV10": 1.34, "HSE06-D3(BJ)": 1.43, "rev-vdW-DF2": 1.24, "RPBE": 1.21}], "agreement": {"margin": 0.03, "all methods but CCSD(T) on a cluster and RPBE and ωB97M-V on a cluster": {"on_each_member's_sign": {"agree": 3, "disagree": 0}, "on_each_pair's_order": {"agree": 3, "disagree": 0}}, "all methods": {"on_each_member's_sign": {"agree": 3, "disagree": 0}, "on_each_pair's_order": {"agree": 2, "disagree": 1}}, "HSE06-D3(BJ) against r²SCAN+rVV10": {"on_each_member's_sign": {"agree": 3, "disagree": 0}, "on_each_pair's_order": {"agree": 3, "disagree": 0}, "mean_difference": 0.127, "mean_absolute_difference_as_percent_of_the_mean_size": 9.5, "mean_absolute_difference_in_changes_between_members_as_percent_of_their_mean_size": 14.5}, "rev-vdW-DF2 against r²SCAN+rVV10": {"on_each_member's_sign": {"agree": 3, "disagree": 0}, "on_each_pair's_order": {"agree": 3, "disagree": 0}, "mean_difference": -0.0667, "mean_absolute_difference_as_percent_of_the_mean_size": 5.0, "mean_absolute_difference_in_changes_between_members_as_percent_of_their_mean_size": 8.1}, "RPBE against r²SCAN+rVV10": {"on_each_member's_sign": {"agree": 3, "disagree": 0}, "on_each_pair's_order": {"agree": 2, "disagree": 1}, "mean_difference": 0.23, "mean_absolute_difference_as_percent_of_the_mean_size": 23.9, "mean_absolute_difference_in_changes_between_members_as_percent_of_their_mean_size": 100.0}, "CCSD(T) on a cluster against r²SCAN+rVV10": {"on_each_member's_sign": {"agree": 2, "disagree": 0}, "on_each_pair's_order": {"agree": 1, "disagree": 0}, "mean_difference": 0.26, "mean_absolute_difference_as_percent_of_the_mean_size": 19.7, "mean_absolute_difference_in_changes_between_members_as_percent_of_their_mean_size": 16.1}, "ωB97M-V on a cluster against r²SCAN+rVV10": {"on_each_member's_sign": {"agree": 2, "disagree": 0}, "on_each_pair's_order": {"agree": 1, "disagree": 0}, "mean_difference": 0.17, "mean_absolute_difference_as_percent_of_the_mean_size": 12.9, "mean_absolute_difference_in_changes_between_members_as_percent_of_their_mean_size": 12.9}}}, {"quantity": "the largest rise on the whole way from the reactants to the products, any desorption included, in eV", "methods_and_checks": [{"for": ["0, (*O)₃Si(OH), bond to *O (a back bond)", "1, (*O)₂Si(OH)₂, bond to *O (a back bond)"], "about": "Plane-wave PAW DFT on slabs in VASP 6.6.1, with no zero-point terms. A learned potential proposed the structures, r²SCAN+rVV10 converged them, and any other method is a single point on those. Where 17 saddles from the same search were set against experiments, mostly for small molecules on silicon and metals, r²SCAN+rVV10's energy from the gas was off by 0.38 eV on average (70% of their mean size), and too low in 16. Against seven measured activation energies of eliminations from silanes, halodisilanes and germanes in the gas, r²SCAN+rVV10 with zero-point terms was off by 0.18 eV on average (8%), and missed our mark on the changes between like reactions (0.28 eV off, or about 100% of their mean size). On those molecules ωB97M-V (7%) and CCSD(T) (5%) met our marks. The highest step of one atom's removal didn't predict the measured activation energies of eight whole etches of Si and SiO₂, and missed our mark. Three of those, all by halogens or their atoms, had a stage for which no path to a stable product was found, and the other five were off by 0.8 eV on average (about 80%). These checks, and any counts of repeated searches, are from calculations in our DFT code, another code. The quickest 26 of 28 steps that were searched afresh in both codes had the same sort of outcome, though in one a search found only a part of the path. Their r²SCAN+rVV10 barriers and other energies differed by a mean 0.018 eV (under 2%), and by at most 0.05 eV but for two reaction energies (0.13 and 0.28 eV), whose searches probably found different products. The other 2 weren't compared. RPBE has no dispersion term, so can put a state that dispersion binds, as it does a large adsorbed molecule, far too high. The methods' agreement is therefore also counted without it. A value “on a cluster” is a hybrid's on the slab, corrected to the named method on a cluster that is cut from it, and so isn't independent of that hybrid's."}, {"for": ["2, (*O)Si(OH)₃, bond to *O (a back bond)"], "about": "Plane-wave PAW DFT on slabs in VASP 6.6.1, with no zero-point terms. A learned potential proposed the structures, r²SCAN+rVV10 converged them, and any other method is a single point on those. Where 17 saddles from the same search were set against experiments, mostly for small molecules on silicon and metals, r²SCAN+rVV10's energy from the gas was off by 0.38 eV on average (70% of their mean size), and too low in 16. Against seven measured activation energies of eliminations from silanes, halodisilanes and germanes in the gas, r²SCAN+rVV10 with zero-point terms was off by 0.18 eV on average (8%), and missed our mark on the changes between like reactions (0.28 eV off, or about 100% of their mean size). On those molecules ωB97M-V (7%) and CCSD(T) (5%) met our marks. The highest step of one atom's removal didn't predict the measured activation energies of eight whole etches of Si and SiO₂, and missed our mark. Three of those, all by halogens or their atoms, had a stage for which no path to a stable product was found, and the other five were off by 0.8 eV on average (about 80%). These checks, and any counts of repeated searches, are from calculations in our DFT code, another code. The quickest 26 of 28 steps that were searched afresh in both codes had the same sort of outcome, though in one a search found only a part of the path. Their r²SCAN+rVV10 barriers and other energies differed by a mean 0.018 eV (under 2%), and by at most 0.05 eV but for two reaction energies (0.13 and 0.28 eV), whose searches probably found different products. The other 2 weren't compared. RPBE has no dispersion term, so can put a state that dispersion binds, as it does a large adsorbed molecule, far too high. The methods' agreement is therefore also counted without it."}], "members": [{"member": "0, (*O)₃Si(OH), bond to *O (a back bond)", "note": "Its own record lists a doubt. It includes the relay's own desorption. In r²SCAN+rVV10 its surface after the step lies 0.61 eV above the lowest product found, so a better way to the gas may need up to that much less.", "r²SCAN+rVV10": 1.71, "CCSD(T) on a cluster": 1.94, "HSE06-D3(BJ)": 1.81, "rev-vdW-DF2": 1.68, "RPBE": 2.12, "ωB97M-V on a cluster": 1.84}, {"member": "1, (*O)₂Si(OH)₂, bond to *O (a back bond)", "note": "Its own record lists a doubt. It includes the relay's own desorption. In r²SCAN+rVV10 its surface after the step lies 0.38 eV above the lowest product found, so a better way to the gas may need up to that much less.", "r²SCAN+rVV10": 1.28, "CCSD(T) on a cluster": 1.22, "HSE06-D3(BJ)": 1.22, "rev-vdW-DF2": 1.22, "RPBE": 1.34, "ωB97M-V on a cluster": 1.17}, {"member": "2, (*O)Si(OH)₃, bond to *O (a back bond)", "note": "Its own record lists a doubt. It includes the relay's own desorption. In r²SCAN+rVV10 its surface after the step lies 0.23 eV above the lowest product found, so a better way to the gas may need up to that much less. A proton is held on the way by the surface's own N, so the surface helps this path as a base or a relay would. ", "r²SCAN+rVV10": 2.45, "HSE06-D3(BJ)": 2.34, "rev-vdW-DF2": 2.24, "RPBE": 1.21}], "agreement": {"margin": 0.03, "all methods but CCSD(T) on a cluster and RPBE and ωB97M-V on a cluster": {"on_each_member's_sign": {"agree": 3, "disagree": 0}, "on_each_pair's_order": {"agree": 3, "disagree": 0}}, "all methods": {"on_each_member's_sign": {"agree": 3, "disagree": 0}, "on_each_pair's_order": {"agree": 1, "disagree": 2}}, "HSE06-D3(BJ) against r²SCAN+rVV10": {"on_each_member's_sign": {"agree": 3, "disagree": 0}, "on_each_pair's_order": {"agree": 3, "disagree": 0}, "mean_difference": -0.0233, "mean_absolute_difference_as_percent_of_the_mean_size": 5.0, "mean_absolute_difference_in_changes_between_members_as_percent_of_their_mean_size": 17.9}, "rev-vdW-DF2 against r²SCAN+rVV10": {"on_each_member's_sign": {"agree": 3, "disagree": 0}, "on_each_pair's_order": {"agree": 3, "disagree": 0}, "mean_difference": -0.1, "mean_absolute_difference_as_percent_of_the_mean_size": 5.5, "mean_absolute_difference_in_changes_between_members_as_percent_of_their_mean_size": 15.4}, "RPBE against r²SCAN+rVV10": {"on_each_member's_sign": {"agree": 3, "disagree": 0}, "on_each_pair's_order": {"agree": 1, "disagree": 2}, "mean_difference": -0.257, "mean_absolute_difference_as_percent_of_the_mean_size": 31.4, "mean_absolute_difference_in_changes_between_members_as_percent_of_their_mean_size": 141.0}, "CCSD(T) on a cluster against r²SCAN+rVV10": {"on_each_member's_sign": {"agree": 2, "disagree": 0}, "on_each_pair's_order": {"agree": 1, "disagree": 0}, "mean_difference": 0.085, "mean_absolute_difference_as_percent_of_the_mean_size": 9.7, "mean_absolute_difference_in_changes_between_members_as_percent_of_their_mean_size": 67.4}, "ωB97M-V on a cluster against r²SCAN+rVV10": {"on_each_member's_sign": {"agree": 2, "disagree": 0}, "on_each_pair's_order": {"agree": 1, "disagree": 0}, "mean_difference": 0.01, "mean_absolute_difference_as_percent_of_the_mean_size": 8.0, "mean_absolute_difference_in_changes_between_members_as_percent_of_their_mean_size": 55.8}}}, {"quantity": "the saddle's energy from the gas, in eV", "methods_and_checks": [{"for": ["0, (*O)₃Si(OH), bond to *O (a back bond)", "1, (*O)₂Si(OH)₂, bond to *O (a back bond)"], "about": "Plane-wave PAW DFT on slabs in VASP 6.6.1, with no zero-point terms. A learned potential proposed the structures, r²SCAN+rVV10 converged them, and any other method is a single point on those. Where 17 saddles from the same search were set against experiments, mostly for small molecules on silicon and metals, r²SCAN+rVV10's energy from the gas was off by 0.38 eV on average (70% of their mean size), and too low in 16. Against seven measured activation energies of eliminations from silanes, halodisilanes and germanes in the gas, r²SCAN+rVV10 with zero-point terms was off by 0.18 eV on average (8%), and missed our mark on the changes between like reactions (0.28 eV off, or about 100% of their mean size). On those molecules ωB97M-V (7%) and CCSD(T) (5%) met our marks. The highest step of one atom's removal didn't predict the measured activation energies of eight whole etches of Si and SiO₂, and missed our mark. Three of those, all by halogens or their atoms, had a stage for which no path to a stable product was found, and the other five were off by 0.8 eV on average (about 80%). These checks, and any counts of repeated searches, are from calculations in our DFT code, another code. The quickest 26 of 28 steps that were searched afresh in both codes had the same sort of outcome, though in one a search found only a part of the path. Their r²SCAN+rVV10 barriers and other energies differed by a mean 0.018 eV (under 2%), and by at most 0.05 eV but for two reaction energies (0.13 and 0.28 eV), whose searches probably found different products. The other 2 weren't compared. RPBE has no dispersion term, so can put a state that dispersion binds, as it does a large adsorbed molecule, far too high. The methods' agreement is therefore also counted without it. A value “on a cluster” is a hybrid's on the slab, corrected to the named method on a cluster that is cut from it, and so isn't independent of that hybrid's."}, {"for": ["2, (*O)Si(OH)₃, bond to *O (a back bond)"], "about": "Plane-wave PAW DFT on slabs in VASP 6.6.1, with no zero-point terms. A learned potential proposed the structures, r²SCAN+rVV10 converged them, and any other method is a single point on those. Where 17 saddles from the same search were set against experiments, mostly for small molecules on silicon and metals, r²SCAN+rVV10's energy from the gas was off by 0.38 eV on average (70% of their mean size), and too low in 16. Against seven measured activation energies of eliminations from silanes, halodisilanes and germanes in the gas, r²SCAN+rVV10 with zero-point terms was off by 0.18 eV on average (8%), and missed our mark on the changes between like reactions (0.28 eV off, or about 100% of their mean size). On those molecules ωB97M-V (7%) and CCSD(T) (5%) met our marks. The highest step of one atom's removal didn't predict the measured activation energies of eight whole etches of Si and SiO₂, and missed our mark. Three of those, all by halogens or their atoms, had a stage for which no path to a stable product was found, and the other five were off by 0.8 eV on average (about 80%). These checks, and any counts of repeated searches, are from calculations in our DFT code, another code. The quickest 26 of 28 steps that were searched afresh in both codes had the same sort of outcome, though in one a search found only a part of the path. Their r²SCAN+rVV10 barriers and other energies differed by a mean 0.018 eV (under 2%), and by at most 0.05 eV but for two reaction energies (0.13 and 0.28 eV), whose searches probably found different products. The other 2 weren't compared. RPBE has no dispersion term, so can put a state that dispersion binds, as it does a large adsorbed molecule, far too high. The methods' agreement is therefore also counted without it."}], "members": [{"member": "0, (*O)₃Si(OH), bond to *O (a back bond)", "note": "Its own record lists a doubt.", "r²SCAN+rVV10": 0.39, "CCSD(T) on a cluster": 0.85, "HSE06-D3(BJ)": 0.65, "rev-vdW-DF2": 0.49, "RPBE": 1.66, "ωB97M-V on a cluster": 0.73}, {"member": "1, (*O)₂Si(OH)₂, bond to *O (a back bond)", "note": "Its own record lists a doubt.", "r²SCAN+rVV10": -0.21, "CCSD(T) on a cluster": 0.2, "HSE06-D3(BJ)": 0.05, "rev-vdW-DF2": -0.09, "RPBE": 1.03, "ωB97M-V on a cluster": 0.1}, {"member": "2, (*O)Si(OH)₃, bond to *O (a back bond)", "note": "Its own record lists a doubt. A proton is held on the way by the surface's own N, so the surface helps this path as a base or a relay would. ", "r²SCAN+rVV10": -0.23, "HSE06-D3(BJ)": -0.02, "rev-vdW-DF2": -0.18, "RPBE": 0.73}], "agreement": {"margin": 0.03, "all methods but CCSD(T) on a cluster and RPBE and ωB97M-V on a cluster": {"on_each_member's_sign": {"agree": 1, "disagree": 1, "too_close_to_tell": 1}, "on_each_pair's_order": {"agree": 2, "disagree": 0, "too_close_to_tell": 1}}, "all methods": {"on_each_member's_sign": {"agree": 1, "disagree": 2}, "on_each_pair's_order": {"agree": 2, "disagree": 0, "too_close_to_tell": 1}}, "HSE06-D3(BJ) against r²SCAN+rVV10": {"on_each_member's_sign": {"agree": 1, "disagree": 1, "too_close_to_tell": 1}, "on_each_pair's_order": {"agree": 2, "disagree": 0, "too_close_to_tell": 1}, "mean_difference": 0.243, "mean_absolute_difference_as_percent_of_the_mean_size": 88.0, "mean_absolute_difference_in_changes_between_members_as_percent_of_their_mean_size": 8.1}, "rev-vdW-DF2 against r²SCAN+rVV10": {"on_each_member's_sign": {"agree": 3, "disagree": 0}, "on_each_pair's_order": {"agree": 2, "disagree": 0, "too_close_to_tell": 1}, "mean_difference": 0.09, "mean_absolute_difference_as_percent_of_the_mean_size": 32.5, "mean_absolute_difference_in_changes_between_members_as_percent_of_their_mean_size": 11.3}, "RPBE against r²SCAN+rVV10": {"on_each_member's_sign": {"agree": 1, "disagree": 2}, "on_each_pair's_order": {"agree": 2, "disagree": 0, "too_close_to_tell": 1}, "mean_difference": 1.16, "mean_absolute_difference_as_percent_of_the_mean_size": 418.1, "mean_absolute_difference_in_changes_between_members_as_percent_of_their_mean_size": 50.0}, "CCSD(T) on a cluster against r²SCAN+rVV10": {"on_each_member's_sign": {"agree": 1, "disagree": 1}, "on_each_pair's_order": {"agree": 1, "disagree": 0}, "mean_difference": 0.435, "mean_absolute_difference_as_percent_of_the_mean_size": 145.0, "mean_absolute_difference_in_changes_between_members_as_percent_of_their_mean_size": 8.3}, "ωB97M-V on a cluster against r²SCAN+rVV10": {"on_each_member's_sign": {"agree": 1, "disagree": 1}, "on_each_pair's_order": {"agree": 1, "disagree": 0}, "mean_difference": 0.325, "mean_absolute_difference_as_percent_of_the_mean_size": 108.3, "mean_absolute_difference_in_changes_between_members_as_percent_of_their_mean_size": 5.0}}}, {"quantity": "the adsorption energy, in eV", "methods_and_checks": [{"for": ["0, (*O)₃Si(OH), bond to *O (a back bond)", "1, (*O)₂Si(OH)₂, bond to *O (a back bond)"], "about": "Plane-wave PAW DFT on slabs in VASP 6.6.1, with no zero-point terms. A learned potential proposed the structures, r²SCAN+rVV10 converged them, and any other method is a single point on those. Where 17 saddles from the same search were set against experiments, mostly for small molecules on silicon and metals, r²SCAN+rVV10's energy from the gas was off by 0.38 eV on average (70% of their mean size), and too low in 16. Against seven measured activation energies of eliminations from silanes, halodisilanes and germanes in the gas, r²SCAN+rVV10 with zero-point terms was off by 0.18 eV on average (8%), and missed our mark on the changes between like reactions (0.28 eV off, or about 100% of their mean size). On those molecules ωB97M-V (7%) and CCSD(T) (5%) met our marks. The highest step of one atom's removal didn't predict the measured activation energies of eight whole etches of Si and SiO₂, and missed our mark. Three of those, all by halogens or their atoms, had a stage for which no path to a stable product was found, and the other five were off by 0.8 eV on average (about 80%). These checks, and any counts of repeated searches, are from calculations in our DFT code, another code. The quickest 26 of 28 steps that were searched afresh in both codes had the same sort of outcome, though in one a search found only a part of the path. Their r²SCAN+rVV10 barriers and other energies differed by a mean 0.018 eV (under 2%), and by at most 0.05 eV but for two reaction energies (0.13 and 0.28 eV), whose searches probably found different products. The other 2 weren't compared. RPBE has no dispersion term, so can put a state that dispersion binds, as it does a large adsorbed molecule, far too high. The methods' agreement is therefore also counted without it. A value “on a cluster” is a hybrid's on the slab, corrected to the named method on a cluster that is cut from it, and so isn't independent of that hybrid's."}, {"for": ["2, (*O)Si(OH)₃, bond to *O (a back bond)"], "about": "Plane-wave PAW DFT on slabs in VASP 6.6.1, with no zero-point terms. A learned potential proposed the structures, r²SCAN+rVV10 converged them, and any other method is a single point on those. Where 17 saddles from the same search were set against experiments, mostly for small molecules on silicon and metals, r²SCAN+rVV10's energy from the gas was off by 0.38 eV on average (70% of their mean size), and too low in 16. Against seven measured activation energies of eliminations from silanes, halodisilanes and germanes in the gas, r²SCAN+rVV10 with zero-point terms was off by 0.18 eV on average (8%), and missed our mark on the changes between like reactions (0.28 eV off, or about 100% of their mean size). On those molecules ωB97M-V (7%) and CCSD(T) (5%) met our marks. The highest step of one atom's removal didn't predict the measured activation energies of eight whole etches of Si and SiO₂, and missed our mark. Three of those, all by halogens or their atoms, had a stage for which no path to a stable product was found, and the other five were off by 0.8 eV on average (about 80%). These checks, and any counts of repeated searches, are from calculations in our DFT code, another code. The quickest 26 of 28 steps that were searched afresh in both codes had the same sort of outcome, though in one a search found only a part of the path. Their r²SCAN+rVV10 barriers and other energies differed by a mean 0.018 eV (under 2%), and by at most 0.05 eV but for two reaction energies (0.13 and 0.28 eV), whose searches probably found different products. The other 2 weren't compared. RPBE has no dispersion term, so can put a state that dispersion binds, as it does a large adsorbed molecule, far too high. The methods' agreement is therefore also counted without it."}], "members": [{"member": "0, (*O)₃Si(OH), bond to *O (a back bond)", "note": "Its own record lists a doubt.", "r²SCAN+rVV10": -1.24, "CCSD(T) on a cluster": -1.09, "HSE06-D3(BJ)": -1.16, "rev-vdW-DF2": -1.09, "RPBE": -0.45, "ωB97M-V on a cluster": -1.11}, {"member": "1, (*O)₂Si(OH)₂, bond to *O (a back bond)", "note": "Its own record lists a doubt.", "r²SCAN+rVV10": -1.21, "CCSD(T) on a cluster": -1.02, "HSE06-D3(BJ)": -1.07, "rev-vdW-DF2": -1.06, "RPBE": -0.31, "ωB97M-V on a cluster": -1.04}, {"member": "2, (*O)Si(OH)₃, bond to *O (a back bond)", "note": "Its own record lists a doubt.", "r²SCAN+rVV10": -1.57, "HSE06-D3(BJ)": -1.44, "rev-vdW-DF2": -1.42, "RPBE": -0.47}], "agreement": {"margin": 0.03, "all methods but CCSD(T) on a cluster and RPBE and ωB97M-V on a cluster": {"on_each_member's_sign": {"agree": 3, "disagree": 0}, "on_each_pair's_order": {"agree": 2, "disagree": 0, "too_close_to_tell": 1}}, "all methods": {"on_each_member's_sign": {"agree": 3, "disagree": 0}, "on_each_pair's_order": {"agree": 1, "disagree": 0, "too_close_to_tell": 2}}, "HSE06-D3(BJ) against r²SCAN+rVV10": {"on_each_member's_sign": {"agree": 3, "disagree": 0}, "on_each_pair's_order": {"agree": 2, "disagree": 0, "too_close_to_tell": 1}, "mean_difference": 0.117, "mean_absolute_difference_as_percent_of_the_mean_size": 8.7, "mean_absolute_difference_in_changes_between_members_as_percent_of_their_mean_size": 16.7}, "rev-vdW-DF2 against r²SCAN+rVV10": {"on_each_member's_sign": {"agree": 3, "disagree": 0}, "on_each_pair's_order": {"agree": 2, "disagree": 0, "too_close_to_tell": 1}, "mean_difference": 0.15, "mean_absolute_difference_as_percent_of_the_mean_size": 11.2, "mean_absolute_difference_in_changes_between_members_as_percent_of_their_mean_size": 0.0}, "RPBE against r²SCAN+rVV10": {"on_each_member's_sign": {"agree": 3, "disagree": 0}, "on_each_pair's_order": {"agree": 1, "disagree": 0, "too_close_to_tell": 2}, "mean_difference": 0.93, "mean_absolute_difference_as_percent_of_the_mean_size": 69.4, "mean_absolute_difference_in_changes_between_members_as_percent_of_their_mean_size": 86.1}, "CCSD(T) on a cluster against r²SCAN+rVV10": {"on_each_member's_sign": {"agree": 2, "disagree": 0}, "on_each_pair's_order": {"agree": 0, "disagree": 0, "too_close_to_tell": 1}, "mean_difference": 0.17, "mean_absolute_difference_as_percent_of_the_mean_size": 13.9, "mean_absolute_difference_in_changes_between_members_as_percent_of_their_mean_size": 133.3}, "ωB97M-V on a cluster against r²SCAN+rVV10": {"on_each_member's_sign": {"agree": 2, "disagree": 0}, "on_each_pair's_order": {"agree": 0, "disagree": 0, "too_close_to_tell": 1}, "mean_difference": 0.15, "mean_absolute_difference_as_percent_of_the_mean_size": 12.2, "mean_absolute_difference_in_changes_between_members_as_percent_of_their_mean_size": 133.3}}}, {"quantity": "the reaction energy, in eV", "methods_and_checks": [{"for": ["0, (*O)₃Si(OH), bond to *O (a back bond)", "1, (*O)₂Si(OH)₂, bond to *O (a back bond)"], "about": "Plane-wave PAW DFT on slabs in VASP 6.6.1, with no zero-point terms. A learned potential proposed the structures, r²SCAN+rVV10 converged them, and any other method is a single point on those. Where 17 saddles from the same search were set against experiments, mostly for small molecules on silicon and metals, r²SCAN+rVV10's energy from the gas was off by 0.38 eV on average (70% of their mean size), and too low in 16. Against seven measured activation energies of eliminations from silanes, halodisilanes and germanes in the gas, r²SCAN+rVV10 with zero-point terms was off by 0.18 eV on average (8%), and missed our mark on the changes between like reactions (0.28 eV off, or about 100% of their mean size). On those molecules ωB97M-V (7%) and CCSD(T) (5%) met our marks. The highest step of one atom's removal didn't predict the measured activation energies of eight whole etches of Si and SiO₂, and missed our mark. Three of those, all by halogens or their atoms, had a stage for which no path to a stable product was found, and the other five were off by 0.8 eV on average (about 80%). These checks, and any counts of repeated searches, are from calculations in our DFT code, another code. The quickest 26 of 28 steps that were searched afresh in both codes had the same sort of outcome, though in one a search found only a part of the path. Their r²SCAN+rVV10 barriers and other energies differed by a mean 0.018 eV (under 2%), and by at most 0.05 eV but for two reaction energies (0.13 and 0.28 eV), whose searches probably found different products. The other 2 weren't compared. RPBE has no dispersion term, so can put a state that dispersion binds, as it does a large adsorbed molecule, far too high. The methods' agreement is therefore also counted without it. A value “on a cluster” is a hybrid's on the slab, corrected to the named method on a cluster that is cut from it, and so isn't independent of that hybrid's."}, {"for": ["2, (*O)Si(OH)₃, bond to *O (a back bond)"], "about": "Plane-wave PAW DFT on slabs in VASP 6.6.1, with no zero-point terms. A learned potential proposed the structures, r²SCAN+rVV10 converged them, and any other method is a single point on those. Where 17 saddles from the same search were set against experiments, mostly for small molecules on silicon and metals, r²SCAN+rVV10's energy from the gas was off by 0.38 eV on average (70% of their mean size), and too low in 16. Against seven measured activation energies of eliminations from silanes, halodisilanes and germanes in the gas, r²SCAN+rVV10 with zero-point terms was off by 0.18 eV on average (8%), and missed our mark on the changes between like reactions (0.28 eV off, or about 100% of their mean size). On those molecules ωB97M-V (7%) and CCSD(T) (5%) met our marks. The highest step of one atom's removal didn't predict the measured activation energies of eight whole etches of Si and SiO₂, and missed our mark. Three of those, all by halogens or their atoms, had a stage for which no path to a stable product was found, and the other five were off by 0.8 eV on average (about 80%). These checks, and any counts of repeated searches, are from calculations in our DFT code, another code. The quickest 26 of 28 steps that were searched afresh in both codes had the same sort of outcome, though in one a search found only a part of the path. Their r²SCAN+rVV10 barriers and other energies differed by a mean 0.018 eV (under 2%), and by at most 0.05 eV but for two reaction energies (0.13 and 0.28 eV), whose searches probably found different products. The other 2 weren't compared. RPBE has no dispersion term, so can put a state that dispersion binds, as it does a large adsorbed molecule, far too high. The methods' agreement is therefore also counted without it."}], "members": [{"member": "0, (*O)₃Si(OH), bond to *O (a back bond)", "note": "Its own record lists a doubt. It's to the lowest product found, which is at another bond or site than the path. The path's own is +0.47 eV in r²SCAN+rVV10.", "r²SCAN+rVV10": -0.14, "HSE06-D3(BJ)": -0.02, "rev-vdW-DF2": -0.05, "RPBE": 0.39}, {"member": "1, (*O)₂Si(OH)₂, bond to *O (a back bond)", "note": "Its own record lists a doubt. It's to the lowest product found, which is at another bond or site than the path. The path's own is +0.06 eV in r²SCAN+rVV10.", "r²SCAN+rVV10": -0.31, "HSE06-D3(BJ)": -0.24, "rev-vdW-DF2": -0.28, "RPBE": -0.12}, {"member": "2, (*O)Si(OH)₃, bond to *O (a back bond)", "note": "Its own record lists a doubt. It's to the lowest product found. The path's own is +0.87 eV in r²SCAN+rVV10.", "r²SCAN+rVV10": 0.65, "HSE06-D3(BJ)": 0.67, "rev-vdW-DF2": 0.59, "RPBE": 0.02}], "agreement": {"margin": 0.03, "all methods but RPBE": {"on_each_member's_sign": {"agree": 2, "disagree": 0, "too_close_to_tell": 1}, "on_each_pair's_order": {"agree": 3, "disagree": 0}}, "all methods": {"on_each_member's_sign": {"agree": 1, "disagree": 1, "too_close_to_tell": 1}, "on_each_pair's_order": {"agree": 2, "disagree": 1}}, "HSE06-D3(BJ) against r²SCAN+rVV10": {"on_each_member's_sign": {"agree": 2, "disagree": 0, "too_close_to_tell": 1}, "on_each_pair's_order": {"agree": 3, "disagree": 0}, "mean_difference": 0.07, "mean_absolute_difference_as_percent_of_the_mean_size": 19.1, "mean_absolute_difference_in_changes_between_members_as_percent_of_their_mean_size": 10.4}, "rev-vdW-DF2 against r²SCAN+rVV10": {"on_each_member's_sign": {"agree": 3, "disagree": 0}, "on_each_pair's_order": {"agree": 3, "disagree": 0}, "mean_difference": 0.02, "mean_absolute_difference_as_percent_of_the_mean_size": 16.4, "mean_absolute_difference_in_changes_between_members_as_percent_of_their_mean_size": 15.6}, "RPBE against r²SCAN+rVV10": {"on_each_member's_sign": {"agree": 1, "disagree": 1, "too_close_to_tell": 1}, "on_each_pair's_order": {"agree": 2, "disagree": 1}, "mean_difference": 0.03, "mean_absolute_difference_as_percent_of_the_mean_size": 122.7, "mean_absolute_difference_in_changes_between_members_as_percent_of_their_mean_size": 120.8}}}]}